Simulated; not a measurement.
{"formula": "Y4Mg", "space_group": "R-3m", "property": "optical response and colour of a metal", "method": {"name": "r²SCAN", "program": "dft", "known_error": "In our tests on 21 metals, its reflectance near 633 nm missed the measured one by 4 percentage points in the median, but by 19 to 28 in copper, TiN and AuAl₂, and in an earlier test by 38 in VN."}, "notes": ["The spectrum is that of independent particles, without local fields or spin–orbit coupling. The free electrons' damping isn't calculated, but taken as 0.1 eV. The transitions between bands are smeared by 0.1 eV, and their lifetimes, which would smooth peaks and dips, are left out.", "A reflectance is a flat surface's at normal incidence, and the colour is that of its mirror reflection in daylight. They and ε are means over polarisations. The film is free-standing and has that mean ε, and the sunlight is AM1.5G. The sphere is far smaller than the wavelength, and a value for a range is a mean over photon energy.", "These are the figures of the magnetic order that is given, and can change much with that order. The plasma energy and colour can be far off if the moments are false.", "The lowest plasmon is taken as the first energy at which ε₁ rises through zero with an ε₂ under 2, or under 5 if that zero is sharp. The strongest peak of energy loss can lie far higher. Over 8 eV ε₁ often grazes zero, so the plasmon can be many eV wide, and another zero could have counted. Its energy hasn't been tested against measurement.", "The remaining notes are on the crystal's structure and ground state.", "r²SCAN can give a metal moments that are too large, or that the real one lacks, and can choose the wrong order."], "caution": "The crystal's structure or ground state is in some doubt; see the notes after the results.", "values": {"unscreened_plasma_energy_of_free_electrons_eV": 2.64, "least_unscreened_plasma_energy_over_polarisations_eV": 1.47, "polarisation_of_plasmon_and_onset": "across c", "lowest_plasmon_eV": 11.73, "interband_onset_eV": null, "reflectance_percent": {"450 nm": 52, "550 nm": 57, "633 nm": 58, "650 nm": 58}, "permittivity_at_633_nm": {"ε1": -4.7, "ε2": 19}, "interband_ε2": {"0.5 eV": 49, "0.75 eV": 33, "1 eV": 30, "1.25 eV": 29, "1.5 eV": 23, "2 eV": 18, "3 eV": 9.5, "5 eV": 3.0}, "plasmonic_quality_−ε1/ε2_at_633_nm": 0.25, "colour_CIELAB": {"L*": 80, "a*": -1, "b*": 4, "C*": 4}, "sunlight_absorbed_by_an_opaque_piece_percent": 43, "daylight_through_a_10_nm_film_percent": 28, "width_of_hyperbolic_range_eV": 0.0, "absorption_of_a_small_sphere_in_water_um2_per_um3": {"400 to 700 nm": 21, "700 to 1350 nm": 5.6}, "mean_interband_ε2_from_800_to_2500_nm": 31}, "structure": {"cell": {"a": 3.599, "c": 42.424}, "sites": [["Y", "6c", 0, 0, 0.132], ["Y", "6c", 0, 0, 0.3964], ["Mg", "3a", 0, 0, 0]], "relaxed_in": "r²SCAN", "starting_structure": "a calculated one from the Alexandria database"}, "ground_state": {"method": "r²SCAN", "program": "dft", "energy_above_hull_meV_per_atom": 74, "magnetic_order": "ferromagnetic", "kind_of_order_is_decided_in_this_method": false}, "notes_on_the_results": {"notes": ["The free electrons' plasma energy is 2.64 eV (3.1 across c and 1.5 along c). The plasmon is given for light polarised across c, where the crystal conducts best. That polarisation's ε₁ first rises through zero at 0.71 eV, but with an ε₂ of 26 that is too damped to count as a plasmon. The lowest zero that is sharp, or has little loss, is the plasmon at 11.73 eV. By axis, the lowest plasmons are: none under 8 eV (a zero at 0.71 eV is too damped) across c and 6.22 eV (a zero at 0.96 eV is too damped) along c.", "Up to 8 eV, the mean ε₂ of the transitions between bands has a local peak of 3.9 at 6.8 eV. For light polarised across c, the ε₂ of the transitions between bands is already over 1 at 0.3 eV, the lowest energy that is looked at, so no onset is given. A clear window, in which it stays under 1 just above the plasmon, is looked for only where the plasmon lies under 5 eV.", "At 633 nm, depending on the polarisation, it reflects 57% across c and 59% along c, a contrast of 2 points.", "Between 0.5 and 5 eV, a small sphere of it in water absorbs with its most prominent peak at 4.88 eV, where its cross-section for each volume is 145 μm² per μm³ and ε is −2.4 + 2.5i for the polarisation that absorbs most. The sphere's plasmon needs ε₁ near −3.5 and a small ε₂.", "From 6.23 eV to 6.80 eV, ε₁ is negative for one polarisation and positive for another, and that is the widest of several such stretches. But to count as hyperbolic it has to be larger in size than ε₂ in both, and no such range is 0.05 eV wide. Within that stretch it comes nearest at 6.45 eV, where ε is −0.75 + 2.7i across c and 0.65 + 2.4i along c.", "The remaining notes are on the crystal's structure and ground state.", "Another structure of this formula, one built by analogy with a form of La₄Mg, in space group I4/mmm, lies 47 meV per atom below the crystal.", "The magnetic order is undecided, since the lowest states are too close to rank with confidence."]}, "run_times": {"this_property": ["r²SCAN single point with independent-particle optics (5 atoms, 722 k-points, 361-point k-mesh for the optics, 94 bands, k·p interpolation between the k-points, spin-polarised): 2.5 min on 4 vCPUs (Intel Xeon)."]}}